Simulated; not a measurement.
{"material": "amorphous Ba₀.₅Y₀.₅O₁.₀₇N₀.₁₂ on Si", "family": "amorphous insulators on silicon, germanium and other cubic channels", "design": {"channel": "Si", "host": "Y", "guest": "Ba", "share": 0.5, "nitrogen": 0.1}, "what": "one periodic stack of amorphous Ba₀.₅Y₀.₅O₁.₀₇N₀.₁₂ and Si(001), with two interfaces", "formula": "Ba23Y23N7O63Si88", "method": "A stack is periodic, with two abrupt interfaces on Si(001), and has no native oxide, interlayer, hydrogen or fixed charge. The insulator has just enough extra anions to take the electrons of the faces' cut bonds. The insulator was melted and quenched between the faces by the learned potential PET-MAD, with every mass set to 25 u, under restraints that keep the channel whole, its back bonds free of anions, the anions apart and the film unpolarised. Then r²SCAN relaxed it for up to about eight steps at one k-point, with the channel's inner planes held, and lined up the two sides by the potentials at their atoms. The insulator's edges are medians over 6 cells of the glass alone, which PET-MAD quenched and r²SCAN relaxed. They are from PBE0 with 1/ε∞ of exact exchange, in one snapshot of PET-MAD's zero-point and 300 K vibrations. The channel's edges are HSE06's at r²SCAN's lattice, with the valence edge raised as spin–orbit coupling raises r²SCAN's. The code is our DFT code, but for the channel's lattice and spin–orbit shift and the glass's ε∞, which are VASP's.", "check_against_measurements": {"summary": "This method failed its check, against internal photoemission from one group on 12 channels and photoemission from seven groups on silicon. Between channels, a change in the insulator's conduction edge over the channel's valence edge was 0.68 eV off (root mean square), where 0.5 was allowed and predicting no change gives 0.70. A change of insulator was 0.69 eV off for electrons, against 0.64, and 0.87 for holes, against 0.92. Without silica, both were about twice as far off as predicting no change. Against internal photoemission, the conduction edges of insulators other than silica lay 0.5 eV too low on silicon, on average, and 0.5 eV too high on germanium. Barriers for holes were 0.7 eV too high on average, and Al₂O₃'s and HfO₂'s on silicon 0.9 to 2.3 eV too high. Nine of the alloy channels weren't compared, SiGe among them. The channel's gap, which the barrier for electrons subtracts, is unchecked, as are the density, the permittivity and the bonds.", "properties": {}}, "caveats": ["The potential feels no long-range field, and it sets where the ions near the interface end up, and so the interface's dipole. Melting eight pairs again in r²SCAN moved their mean barriers by up to 0.7 eV, and the standard errors leave that out.", "A stack has a gap if r²SCAN gives it over 0.3 eV at its one k-point. The others are averaged in, and the mean is unsound if they are the majority.", "By our own rule, a cell is partly crystallised if its cations' strongest Bragg peak is over half a perfect crystal's. Glassy ones have 0.15 to 0.4 of it, and some lie between.", "The hybrid's gaps of these glasses can miss those of real films by about 2 eV either way. Silica's is 9.9 eV against a measured 8.9 (Afanas'ev and Stesmans, 2000)."], "against_photoemission": "This very pair wasn't compared. In the check's Y₂O₃ on Si, the insulator's conduction edge over the channel's valence edge is 0.13 eV below the median of 2 series of measurements (whose values span 0.4 eV), and the barrier for holes is 0.14 eV below the median of 2 series of measurements (whose values span 0.8 eV). Nitrogen moves the valence edge, and this design may miss by another amount.", "this_stack": {"electron_barrier_ev": 1.417, "hole_barrier_ev": 0.729, "r2scan_gap_at_one_k_point_ev": 1.08}, "mean_of_all_stacks": {"electron_barrier_ev": 1.004, "hole_barrier_ev": 1.142, "percent_with_a_gap": 70.0}, "partly_crystallised": false, "strongest_bragg_peak_of_the_cations": 0.356, "mean_atom_of_the_channel_faces": {"bonds_to_insulator_anions": 2.0, "bonds_to_insulator_cations": 0.0, "bonds_along_the_face": 0.0, "share_with_under_four_bonds": 0.0}, "largest_force_left_ev_angstrom": 0.344, "quench_ps": 13.8, "structure_from_learned_potential": {"lattice_angstrom": [[10.88, 0.0, 0.0], [0.0, 10.88, 0.0], [0.0, 0.0, 35.873]], "sites_fractional": [["Si", 0.9667, 0.9835, 0.3799], ["Si", 0.2699, 0.2674, 0.38], ["Si", 0.0224, 0.5158, 0.3759], ["Si", 0.2349, 0.7233, 0.3817], ["Si", 0.5228, 0.0218, 0.3821], ["Si", 0.7281, 0.2171, 0.3806], ["Si", 0.4765, 0.4774, 0.3807], ["Si", 0.7719, 0.7651, 0.377], ["Si", 0.129, 0.3708, 0.3406], ["Si", 0.3791, 0.1241, 0.3428], ["Si", 0.1264, 0.8769, 0.3457], ["Si", 0.3736, 0.6206, 0.342], ["Si", 0.6257, 0.3712, 0.3438], ["Si", 0.8662, 0.1195, 0.3396], ["Si", 0.6233, 0.8758, 0.3425], ["Si", 0.8793, 0.6252, 0.3393], ["Si", 0.9979, 0.247, 0.3038], ["Si", 0.2498, 0.0003, 0.3054], ["Si", 0.005, 0.7546, 0.3036], ["Si", 0.25, 0.4991, 0.3027], ["Si", 0.5002, 0.2507, 0.3039], ["Si", 0.7454, 0.9957, 0.3021], ["Si", 0.4994, 0.7487, 0.3044], ["Si", 0.7478, 0.498, 0.3042], ["Si", 0.125, 0.125, 0.2654], ["Si", 0.375, 0.375, 0.2654], ["Si", 0.125, 0.625, 0.2654], ["Si", 0.375, 0.875, 0.2654], ["Si", 0.625, 0.125, 0.2654], ["Si", 0.875, 0.375, 0.2654], ["Si", 0.625, 0.625, 0.2654], ["Si", 0.875, 0.875, 0.2654], ["Si", 0.0, 0.0, 0.2275], ["Si", 0.25, 0.25, 0.2275], ["Si", 0.0, 0.5, 0.2275], ["Si", 0.25, 0.75, 0.2275], ["Si", 0.5, 0.0, 0.2275], ["Si", 0.75, 0.25, 0.2275], ["Si", 0.5, 0.5, 0.2275], ["Si", 0.75, 0.75, 0.2275], ["Si", 0.125, 0.375, 0.1895], ["Si", 0.375, 0.125, 0.1895], ["Si", 0.125, 0.875, 0.1895], ["Si", 0.375, 0.625, 0.1895], ["Si", 0.625, 0.375, 0.1895], ["Si", 0.875, 0.125, 0.1895], ["Si", 0.625, 0.875, 0.1895], ["Si", 0.875, 0.625, 0.1895], ["Si", 0.0, 0.25, 0.1516], ["Si", 0.25, 0.0, 0.1516], ["Si", 0.0, 0.75, 0.1516], ["Si", 0.25, 0.5, 0.1516], ["Si", 0.5, 0.25, 0.1516], ["Si", 0.75, 0.0, 0.1516], ["Si", 0.5, 0.75, 0.1516], ["Si", 0.75, 0.5, 0.1516], ["Si", 0.125, 0.125, 0.1137], ["Si", 0.375, 0.375, 0.1137], ["Si", 0.125, 0.625, 0.1137], ["Si", 0.375, 0.875, 0.1137], ["Si", 0.625, 0.125, 0.1137], ["Si", 0.875, 0.375, 0.1137], ["Si", 0.625, 0.625, 0.1137], ["Si", 0.875, 0.875, 0.1137], ["Si", 0.9982, 0.0021, 0.0757], ["Si", 0.249, 0.2513, 0.0749], ["Si", 0.9957, 0.5046, 0.0756], ["Si", 0.2506, 0.7498, 0.0753], ["Si", 0.4973, 0.0036, 0.076], ["Si", 0.7466, 0.2558, 0.0765], ["Si", 0.5003, 0.5014, 0.0741], ["Si", 0.7502, 0.7508, 0.0751], ["Si", 0.1208, 0.3778, 0.0381], ["Si", 0.376, 0.1291, 0.0363], ["Si", 0.1225, 0.8766, 0.0383], ["Si", 0.379, 0.6292, 0.0353], ["Si", 0.6327, 0.3838, 0.0359], ["Si", 0.8725, 0.1324, 0.0395], ["Si", 0.6267, 0.882, 0.0387], ["Si", 0.8742, 0.6306, 0.0356], ["Si", 0.976, 0.2724, 0.0005], ["Si", 0.2667, 0.9794, 0.001], ["Si", 0.0152, 0.7427, 0.9963], ["Si", 0.2215, 0.5262, 0.0019], ["Si", 0.5269, 0.2371, 0.001], ["Si", 0.731, 0.0289, 0.0014], ["Si", 0.4889, 0.7803, 0.9991], ["Si", 0.772, 0.4914, 0.9941], ["O", 0.6881, 0.401, 0.8644], ["Y", 0.684, 0.9068, 0.5894], ["Y", 0.6482, 0.5594, 0.8956], ["Y", 0.2652, 0.5305, 0.7415], ["Y", 0.5119, 0.7598, 0.43], ["O", 0.9766, 0.2483, 0.4894], ["O", 0.6499, 0.3544, 0.7217], ["O", 0.1228, 0.6355, 0.9908], ["Y", 0.4945, 0.0629, 0.6543], ["O", 0.778, 0.3231, 0.5678], ["O", 0.2097, 0.2206, 0.4192], ["Ba", 0.1701, 0.1812, 0.5553], ["O", 0.2931, 0.6591, 0.6212], ["O", 0.3748, 0.8779, 0.989], ["Y", 0.7595, 0.7656, 0.9482], ["Ba", 0.0976, 0.81, 0.7398], ["Ba", 0.2135, 0.3671, 0.65], ["O", 0.3773, 0.3684, 0.3938], ["O", 0.782, 0.4568, 0.6448], ["Y", 0.4325, 0.6654, 0.6677], ["O", 0.4725, 0.994, 0.5932], ["O", 0.4544, 0.8211, 0.792], ["O", 0.1271, 0.4117, 0.717], ["O", 0.005, 0.3329, 0.873], ["N", 0.7499, 0.741, 0.888], ["Ba", 0.4708, 0.2164, 0.4545], ["O", 0.6084, 0.103, 0.8754], ["O", 0.014, 0.2093, 0.9616], ["O", 0.2007, 0.1353, 0.8188], ["O", 0.3912, 0.2173, 0.676], ["O", 0.2916, 0.757, 0.4221], ["Y", 0.6913, 0.5879, 0.6055], ["O", 0.5121, 0.5174, 0.6275], ["Ba", 0.012, 0.9972, 0.6481], ["O", 0.6503, 0.0232, 0.5366], ["N", 0.7811, 0.7442, 0.564], ["O", 0.5773, 0.7254, 0.7111], ["O", 0.2671, 0.9729, 0.7526], ["Y", 0.3394, 0.9893, 0.811], ["Y", 0.1311, 0.1848, 0.8718], ["Ba", 0.6649, 0.1554, 0.7499], ["O", 0.3142, 0.2484, 0.8917], ["Y", 0.4696, 0.9266, 0.5255], ["Ba", 0.2929, 0.7455, 0.9225], ["Ba", 0.0202, 0.7828, 0.5538], ["O", 0.3473, 0.0717, 0.5043], ["O", 0.3781, 0.4549, 0.7875], ["O", 0.4, 0.4864, 0.6964], ["Y", 0.3927, 0.5567, 0.5771], ["O", 0.5812, 0.5397, 0.5539], ["N", 0.9752, 0.7926, 0.9536], ["Y", 0.3165, 0.8577, 0.6053], ["Y", 0.7178, 0.8418, 0.6816], ["O", 0.7934, 0.9802, 0.9629], ["O", 0.0157, 0.2236, 0.6276], ["Ba", 0.9747, 0.812, 0.87], ["N", 0.625, 0.1223, 0.4004], ["N", 0.8164, 0.5464, 0.4838], ["O", 0.6608, 0.3285, 0.4771], ["O", 0.8287, 0.5546, 0.7696], ["Ba", 0.4871, 0.2935, 0.8371], ["Y", 0.7274, 0.4703, 0.4341], ["Ba", 0.9697, 0.6926, 0.4495], ["Y", 0.3749, 0.3974, 0.9243], ["N", 0.5734, 0.8074, 0.4835], ["O", 0.8744, 0.8676, 0.3939], ["O", 0.6207, 0.2193, 0.6332], ["O", 0.6228, 0.1257, 0.9874], ["O", 0.8108, 0.2843, 0.4127], ["O", 0.6244, 0.7592, 0.6323], ["Y", 0.5443, 0.3681, 0.6712], ["Ba", 0.2806, 0.2112, 0.7478], ["O", 0.2451, 0.4791, 0.9595], ["O", 0.1215, 0.6236, 0.3897], ["O", 0.313, 0.3666, 0.5744], ["O", 0.2105, 0.0102, 0.9601], ["O", 0.5944, 0.9947, 0.7053], ["Y", 0.8214, 0.3601, 0.5111], ["Ba", 0.5461, 0.2449, 0.5646], ["O", 0.0068, 0.8725, 0.4914], ["O", 0.1386, 0.6318, 0.7825], ["O", 0.5465, 0.7556, 0.9583], ["O", 0.7207, 0.696, 0.4141], ["Ba", 0.7887, 0.2259, 0.8991], ["O", 0.1269, 0.6475, 0.88], ["Y", 0.4311, 0.8652, 0.7313], ["O", 0.4752, 0.1199, 0.7891], ["Ba", 0.0124, 0.5008, 0.9249], ["O", 0.4518, 0.9567, 0.4168], ["O", 0.3005, 0.7141, 0.7177], ["O", 0.969, 0.4642, 0.4153], ["Ba", 0.4448, 0.0603, 0.9224], ["O", 0.9988, 0.0569, 0.4181], ["Ba", 0.9786, 0.4932, 0.8145], ["Y", 0.8193, 0.275, 0.6229], ["Y", 0.678, 0.6616, 0.5163], ["O", 0.4435, 0.5483, 0.8922], ["Ba", 0.9025, 0.5201, 0.7067], ["O", 0.368, 0.9001, 0.8696], ["O", 0.5283, 0.5361, 0.4195], ["O", 0.8788, 0.3812, 0.9878], ["O", 0.383, 0.8908, 0.6642], ["Ba", 0.3164, 0.6441, 0.8297], ["Ba", 0.2048, 0.9711, 0.4532], ["Ba", 0.6023, 0.5547, 0.7601], ["O", 0.1425, 0.9502, 0.5917], ["Ba", 0.6064, 0.891, 0.8468], ["O", 0.0083, 0.0348, 0.8943], ["Ba", 0.7892, 0.9892, 0.4808], ["Y", 0.0061, 0.006, 0.9521], ["N", 0.7424, 0.5492, 0.952], ["Y", 0.0056, 0.2605, 0.4319], ["O", 0.4803, 0.287, 0.9611], ["O", 0.3777, 0.7671, 0.5533], ["O", 0.7849, 0.9839, 0.635], ["O", 0.9059, 0.7999, 0.6951]]}, "structure_after_r2scan": {"lattice_angstrom": [[10.88, 0.0, 0.0], [0.0, 10.88, 0.0], [0.0, 0.0, 35.873]], "sites_fractional": [["Si", 0.9646, 0.9826, 0.3799], ["Si", 0.2658, 0.2666, 0.3802], ["Si", 0.0229, 0.5149, 0.376], ["Si", 0.2332, 0.7221, 0.3806], ["Si", 0.5204, 0.0212, 0.382], ["Si", 0.724, 0.2189, 0.3792], ["Si", 0.4727, 0.4752, 0.3797], ["Si", 0.77, 0.7635, 0.3757], ["Si", 0.1271, 0.3699, 0.3403], ["Si", 0.3761, 0.1225, 0.3431], ["Si", 0.1248, 0.8769, 0.3457], ["Si", 0.3717, 0.6195, 0.3412], ["Si", 0.6226, 0.3715, 0.3428], ["Si", 0.865, 0.1192, 0.3396], ["Si", 0.6214, 0.8754, 0.3423], ["Si", 0.8792, 0.6236, 0.3391], ["Si", 0.9966, 0.2458, 0.3036], ["Si", 0.2487, 0.9997, 0.305], ["Si", 0.0044, 0.7537, 0.3035], ["Si", 0.2486, 0.4976, 0.3022], ["Si", 0.4975, 0.249, 0.3037], ["Si", 0.7449, 0.9949, 0.3019], ["Si", 0.4988, 0.7479, 0.304], ["Si", 0.7471, 0.4976, 0.3038], ["Si", 0.125, 0.125, 0.2654], ["Si", 0.375, 0.375, 0.2654], ["Si", 0.125, 0.625, 0.2654], ["Si", 0.375, 0.875, 0.2654], ["Si", 0.625, 0.125, 0.2654], ["Si", 0.875, 0.375, 0.2654], ["Si", 0.625, 0.625, 0.2654], ["Si", 0.875, 0.875, 0.2654], ["Si", 0.0, 0.0, 0.2275], ["Si", 0.25, 0.25, 0.2275], ["Si", 0.0, 0.5, 0.2275], ["Si", 0.25, 0.75, 0.2275], ["Si", 0.5, 0.0, 0.2275], ["Si", 0.75, 0.25, 0.2275], ["Si", 0.5, 0.5, 0.2275], ["Si", 0.75, 0.75, 0.2275], ["Si", 0.125, 0.375, 0.1895], ["Si", 0.375, 0.125, 0.1895], ["Si", 0.125, 0.875, 0.1895], ["Si", 0.375, 0.625, 0.1895], ["Si", 0.625, 0.375, 0.1895], ["Si", 0.875, 0.125, 0.1895], ["Si", 0.625, 0.875, 0.1895], ["Si", 0.875, 0.625, 0.1895], ["Si", 0.0, 0.25, 0.1516], ["Si", 0.25, 0.0, 0.1516], ["Si", 0.0, 0.75, 0.1516], ["Si", 0.25, 0.5, 0.1516], ["Si", 0.5, 0.25, 0.1516], ["Si", 0.75, 0.0, 0.1516], ["Si", 0.5, 0.75, 0.1516], ["Si", 0.75, 0.5, 0.1516], ["Si", 0.125, 0.125, 0.1137], ["Si", 0.375, 0.375, 0.1137], ["Si", 0.125, 0.625, 0.1137], ["Si", 0.375, 0.875, 0.1137], ["Si", 0.625, 0.125, 0.1137], ["Si", 0.875, 0.375, 0.1137], ["Si", 0.625, 0.625, 0.1137], ["Si", 0.875, 0.875, 0.1137], ["Si", 0.0003, 0.0002, 0.0759], ["Si", 0.2505, 0.2499, 0.075], ["Si", 0.9978, 0.5025, 0.0757], ["Si", 0.2527, 0.7478, 0.0753], ["Si", 0.4979, 0.003, 0.0763], ["Si", 0.747, 0.2549, 0.0766], ["Si", 0.5016, 0.5, 0.0743], ["Si", 0.7524, 0.7486, 0.0753], ["Si", 0.1232, 0.3756, 0.0382], ["Si", 0.3771, 0.1277, 0.0363], ["Si", 0.1242, 0.8741, 0.0382], ["Si", 0.3816, 0.6271, 0.0351], ["Si", 0.6334, 0.383, 0.0358], ["Si", 0.8741, 0.1297, 0.0403], ["Si", 0.6283, 0.8802, 0.0398], ["Si", 0.8763, 0.6277, 0.0356], ["Si", 0.9772, 0.2697, 0.0014], ["Si", 0.2701, 0.9774, 0.001], ["Si", 0.0193, 0.7371, 0.9965], ["Si", 0.2255, 0.5221, 0.0016], ["Si", 0.5289, 0.2346, 0.0012], ["Si", 0.7327, 0.0253, 0.0025], ["Si", 0.493, 0.7794, 0.9996], ["Si", 0.7747, 0.4876, 0.9943], ["O", 0.7239, 0.3953, 0.8636], ["Y", 0.6699, 0.8385, 0.5922], ["Y", 0.6619, 0.5467, 0.8949], ["Y", 0.2733, 0.5117, 0.7395], ["Y", 0.5109, 0.7546, 0.4283], ["O", 0.9341, 0.2363, 0.4869], ["O", 0.606, 0.2803, 0.732], ["O", 0.1269, 0.6308, 0.99], ["Y", 0.5371, 0.0312, 0.6549], ["O", 0.8079, 0.3471, 0.5757], ["O", 0.2049, 0.2201, 0.4194], ["Ba", 0.2152, 0.1226, 0.5648], ["O", 0.3277, 0.6274, 0.6185], ["O", 0.3781, 0.8756, 0.9891], ["Y", 0.7654, 0.7591, 0.9472], ["Ba", 0.1221, 0.8064, 0.7418], ["Ba", 0.2467, 0.3341, 0.6498], ["O", 0.3736, 0.3674, 0.3935], ["O", 0.7966, 0.4191, 0.6553], ["Y", 0.4642, 0.6304, 0.6676], ["O", 0.4519, 0.0056, 0.5958], ["O", 0.4485, 0.7896, 0.7941], ["O", 0.1471, 0.3988, 0.7094], ["O", 0.0249, 0.3152, 0.8729], ["N", 0.7614, 0.7288, 0.8868], ["Ba", 0.4676, 0.2117, 0.4548], ["O", 0.6279, 0.0968, 0.8788], ["O", 0.0167, 0.205, 0.9629], ["O", 0.172, 0.0465, 0.8271], ["O", 0.4256, 0.1891, 0.6719], ["O", 0.2927, 0.756, 0.4206], ["Y", 0.7226, 0.531, 0.6048], ["O", 0.5375, 0.466, 0.6265], ["Ba", 0.9931, 0.9432, 0.6414], ["O", 0.6632, 0.9981, 0.54], ["N", 0.7958, 0.7044, 0.5675], ["O", 0.5922, 0.6865, 0.7162], ["O", 0.3003, 0.9622, 0.7508], ["Y", 0.3457, 0.9633, 0.8126], ["Y", 0.1397, 0.156, 0.8746], ["Ba", 0.6934, 0.1072, 0.7593], ["O", 0.329, 0.2259, 0.8893], ["Y", 0.4906, 0.917, 0.5241], ["Ba", 0.3053, 0.7368, 0.9228], ["Ba", 0.0224, 0.7424, 0.55], ["O", 0.3527, 0.0547, 0.505], ["O", 0.3812, 0.429, 0.786], ["O", 0.4242, 0.4537, 0.6976], ["Y", 0.4262, 0.5123, 0.5788], ["O", 0.6061, 0.495, 0.5513], ["N", 0.9789, 0.7867, 0.9539], ["Y", 0.3466, 0.8286, 0.6074], ["Y", 0.7246, 0.8037, 0.6858], ["O", 0.794, 0.9741, 0.9642], ["O", 0.0317, 0.17, 0.6256], ["Ba", 0.9902, 0.813, 0.8714], ["N", 0.6199, 0.1259, 0.399], ["N", 0.8118, 0.5428, 0.4839], ["O", 0.6514, 0.3281, 0.4766], ["O", 0.8339, 0.4702, 0.7659], ["Ba", 0.5199, 0.2734, 0.8413], ["Y", 0.7199, 0.4656, 0.4344], ["Ba", 0.9556, 0.6933, 0.4474], ["Y", 0.373, 0.3808, 0.9227], ["N", 0.5617, 0.7844, 0.4832], ["O", 0.871, 0.8672, 0.3929], ["O", 0.6606, 0.1908, 0.6356], ["O", 0.6273, 0.1246, 0.9882], ["O", 0.8059, 0.2875, 0.4112], ["O", 0.6532, 0.6927, 0.6379], ["Y", 0.5755, 0.3321, 0.6739], ["Ba", 0.3657, 0.2028, 0.7431], ["O", 0.2528, 0.4742, 0.9592], ["O", 0.1207, 0.6233, 0.3901], ["O", 0.342, 0.3319, 0.5762], ["O", 0.2148, 0.0096, 0.96], ["O", 0.6101, 0.9602, 0.7125], ["Y", 0.8019, 0.3658, 0.514], ["Ba", 0.5611, 0.2112, 0.5701], ["O", 0.009, 0.8651, 0.4924], ["O", 0.1362, 0.6081, 0.7778], ["O", 0.5522, 0.7563, 0.9589], ["O", 0.7189, 0.6924, 0.4124], ["Ba", 0.8119, 0.2129, 0.9039], ["O", 0.1381, 0.6373, 0.8807], ["Y", 0.4495, 0.8334, 0.7336], ["O", 0.4964, 0.0894, 0.7975], ["Ba", 0.019, 0.4949, 0.9247], ["O", 0.4521, 0.9568, 0.4175], ["O", 0.3137, 0.6931, 0.715], ["O", 0.9722, 0.4625, 0.4156], ["Ba", 0.4616, 0.0475, 0.9249], ["O", 0.9954, 0.054, 0.4189], ["Ba", 0.9653, 0.4711, 0.8198], ["Y", 0.8487, 0.255, 0.6256], ["Y", 0.673, 0.651, 0.5186], ["O", 0.4582, 0.5189, 0.889], ["Ba", 0.9391, 0.5145, 0.7091], ["O", 0.391, 0.8849, 0.8725], ["O", 0.5256, 0.5337, 0.4184], ["O", 0.8795, 0.3764, 0.9876], ["O", 0.4403, 0.8469, 0.6611], ["Ba", 0.3168, 0.6132, 0.8299], ["Ba", 0.2146, 0.9686, 0.4508], ["Ba", 0.6066, 0.5047, 0.7617], ["O", 0.1598, 0.8924, 0.5918], ["Ba", 0.6137, 0.8828, 0.8482], ["O", 0.0011, 0.0301, 0.8994], ["Ba", 0.8223, 0.0114, 0.4838], ["Y", 0.0083, 0.9982, 0.9566], ["N", 0.7477, 0.5455, 0.9521], ["Y", 0.9961, 0.26, 0.4319], ["O", 0.4826, 0.281, 0.9607], ["O", 0.4888, 0.7612, 0.5658], ["O", 0.7461, 0.9396, 0.6393], ["O", 0.9213, 0.7906, 0.6976]]}, "definitions": "The barrier for holes is the channel's valence edge less the insulator's, and that for electrons is the insulator's conduction edge less the channel's. By our own rule, the glass's valence edge passes over one filled level for every 20 anions, which in oxides usually puts it 0.2 to 0.7 eV under the highest, and with nitrogen can put it further. Its conduction edge passes over up to as many empty levels that are spread over fewer than ten atoms.", "run_times": ["r²SCAN and HSE06 on the channel's crystal in our DFT code (8 atoms): 26 s on 16 vCPUs (Intel Xeon).", "melt, quench and vibrations of the glass with PET-MAD, 6 runs (92 atoms): 1,623 to 1,756 s each on 4 vCPUs (AMD EPYC).", "r²SCAN relaxation of the glass in our DFT code, 6 runs (92 atoms): 208 to 946 s each on 16 vCPUs (AMD EPYC, Intel Xeon).", "levels of the glass in our DFT code, once with HSE06 and twice with dielectric-dependent PBE0, 6 runs (92 atoms): 275 to 505 s each on 16 vCPUs (AMD EPYC, Intel Xeon).", "melt and quench of the insulator on the channel with PET-MAD, 10 runs (204 atoms): 777 to 1,339 s each on 16 vCPUs (AMD EPYC).", "r²SCAN relaxation of the stack in our DFT code, 10 runs (204 atoms): 144 to 577 s each on 16 vCPUs (AMD EPYC, Intel Xeon)."]}